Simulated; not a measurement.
{"material": "amorphous SiO₂/largely crystalline HfO₂ with an oxide layer of 75% Li and 25% Ca", "family": "dipole layers between amorphous silica and largely crystalline hafnia", "design": {"dopant": "Li", "codopant": "Ca", "share": 25}, "added_cations_1e14_per_cm2": {"Ca": 1.81, "Li": 5.44}, "method": "Learned potentials made this structure. NEP89 quenched the two films, and PET-MAD relaxed them, and then, with every mass set to 25 u, melted the middle of the stack at 5000 K, held it at 3200 K for 4.5 ps, cooled it to 1400 K in 9 ps and then to 100 K, and relaxed it. r²SCAN at 500 eV (PAW, Γ point, dipole correction) then relaxed it for up to 12 steps, towards 0.12 eV/Å. Atoms tagged 0 stayed where the potentials put them, and those tagged 2 moved as one body. The undoped stacks' and crystalline oxides' values were calculated beforehand in the DFT code, with the same PAW files. A threshold shift is the vacuum step of a blank, which is the same stack with a layer of HfO₂, less this stack's.", "check_against_measurements": "This method missed its check: for six elements, differences between mean shifts were 0.32 V off, where 0.25 was allowed and predicting no change gives 0.44. That supports a large change's direction, and not its size. The other quantities are unchecked. No measured shift was compared for Ca. No measured shift was compared for Li.", "limits": "There is no silicon channel, gate metal or fixed charge, and the layer was put at the interface by hand. The potentials have no explicit long-range electrostatics. PET-MAD's energies favour large dipoles more than r²SCAN's do, so it probably exaggerates differences between layers. The slab's free faces can set its gap. The melt's height is fixed by an assumed volume for each oxide, which the added thickness mostly repeats.", "note": "This is one small glass. Its step scatters from glass to glass by 0.6 to 1.2 V, depending on the layer, so only the mean of many is a prediction. A state's shares are as the DFT code divides it among the atoms, and another division would give other shares.", "zero_of_the_shifts": "The blank only adds HfO₂ to HfO₂, which should shift nothing, yet its vacuum step lies 0.26 ± 0.05 V from that of the stack with no layer, for an unknown cause. So the zero of these shifts is unsure by about that much, and those from the blank were mostly more negative than the measured ones.", "threshold_shift_of_all_cells_V": {"mean": -0.872, "standard_error": 0.086, "cells": 127, "mean_from_the_stack_with_no_layer": -0.613}, "r2SCAN": {"vacuum_step_hafnia_less_silica_eV": 0.541, "slab_gap_eV": 3.544, "highest_filled_state_shares": {"Si": 0.0, "O": 0.95, "Hf": 0.05, "Li": 0.0, "Ca": 0.0}, "lowest_empty_state_shares": {"Si": 0.27, "O": 0.66, "Hf": 0.01, "Li": 0.05, "Ca": 0.01}, "threshold_shift_V": -2.157, "largest_force_left_eV_per_angstrom": 0.142, "dopants": {"Ca": {"effective_coordination_number": 4.54, "oxygen_bond_angstrom": 2.317, "share_of_its_oxygens_on_Si": 0.73, "share_of_its_oxygens_on_Hf": 0.45}, "Li": {"effective_coordination_number": 3.13, "oxygen_bond_angstrom": 1.943, "share_of_its_oxygens_on_Si": 0.89, "share_of_its_oxygens_on_Hf": 0.37}}, "Si_O_Si_bridges": 39, "oxygens_on_one_Si": 18, "O_O_bonds": 0}, "structure_from_the_learned_potentials": {"cell_angstrom": [10.5, 10.5, 28.0], "elements": "Si O Si O O O O O O Si O O O O Si Si O Si O Si O O O O Si O Si Si O O Si O O Si Si Si O O O Si O Si O O O Si Si Si Si O O O O O O O O O O O Si Si O O Si O O Si O O O O Hf O O O O O O O O O O O Hf Hf Hf O Hf O O O O O Hf Hf O O Hf O Hf O O O Hf O O O O Hf Hf O O Hf O O O O Hf Hf O O Hf Hf O O Hf O O Hf O O O Hf Hf O O O Hf O Hf O Hf O O O O O Li Ca Li Li Li O Li Li Ca", "tags": "1110101011001010111000011000011000001001101011011110011011100010000111001111212221121112122211122121222212112221222121112112111221111221122122221111111111111", "positions_angstrom": [[5.21, 8.389, 12.183], [10.368, 0.763, 10.476], [1.16, 7.844, 13.548], [9.895, 1.526, 6.388], [5.703, 3.195, 12.969], [2.95, 8.216, 5.666], [4.101, 9.217, 13.023], [3.954, 6.67, 9.091], [0.515, 2.27, 13.205], [9.84, 3.289, 13.931], [7.539, 0.433, 5.62], [5.524, 9.154, 5.591], [10.323, 7.202, 14.132], [8.316, 4.594, 8.032], [6.738, 0.279, 12.68], [4.426, 3.384, 8.914], [3.254, 1.963, 12.595], [7.035, 5.192, 8.948], [1.561, 2.636, 10.7], [0.412, 2.685, 6.931], [1.203, 8.597, 7.578], [1.874, 0.763, 8.556], [1.94, 2.366, 6.515], [6.452, 6.775, 8.744], [8.556, 5.157, 11.797], [10.326, 4.081, 6.366], [7.068, 9.426, 6.061], [8.041, 10.284, 8.661], [0.317, 2.795, 8.56], [5.168, 6.981, 12.954], [1.852, 2.836, 12.337], [9.375, 7.399, 7.612], [2.1, 6.208, 7.16], [9.219, 7.242, 5.994], [4.06, 9.236, 6.321], [2.875, 1.327, 7.366], [2.073, 4.362, 12.618], [3.12, 4.274, 8.586], [8.546, 5.795, 5.669], [7.367, 5.138, 17.618], [8.647, 8.219, 15.809], [1.636, 7.568, 6.388], [6.66, 9.16, 12.422], [5.764, 4.244, 8.561], [7.559, 4.942, 10.476], [4.761, 2.344, 11.974], [8.265, 1.59, 6.497], [5.092, 7.768, 8.968], [0.54, 6.867, 10.752], [4.512, 3.012, 10.492], [7.591, 10.022, 10.122], [0.289, 7.352, 5.461], [3.415, 0.221, 6.322], [9.218, 3.775, 12.416], [5.127, 8.485, 10.456], [9.588, 9.929, 8.325], [7.823, 5.969, 12.907], [5.594, 0.953, 11.643], [8.243, 0.739, 12.506], [7.849, 1.303, 8.076], [10.303, 8.498, 8.375], [2.657, 5.803, 8.635], [1.512, 5.998, 9.776], [7.112, 9.356, 7.693], [8.732, 4.411, 6.488], [4.313, 8.902, 7.872], [8.168, 8.371, 5.46], [0.884, 1.592, 9.606], [1.116, 7.808, 11.902], [10.32, 8.053, 9.907], [4.19, 2.051, 8.012], [7.878, 3.098, 5.995], [2.206, 2.529, 18.363], [1.414, 8.74, 17.651], [0.849, 5.732, 18.825], [7.508, 6.017, 18.945], [0.719, 4.304, 22.539], [3.394, 9.487, 15.722], [4.221, 4.305, 22.539], [0.72, 9.554, 22.54], [9.472, 1.895, 20.53], [4.175, 5.883, 18.85], [9.498, 10.413, 16.779], [7.72, 9.552, 22.539], [5.774, 7.421, 18.493], [6.498, 2.469, 14.894], [4.473, 4.648, 17.133], [4.222, 9.553, 22.539], [2.367, 6.912, 18.063], [5.971, 9.87, 20.72], [5.969, 1.897, 20.53], [9.472, 9.87, 20.719], [6.622, 3.702, 17.784], [5.997, 8.555, 15.498], [4.263, 7.937, 14.819], [2.47, 8.403, 22.11], [4.217, 7.113, 22.477], [6.912, 8.948, 18.096], [9.472, 3.153, 22.112], [5.014, 3.675, 15.498], [4.221, 5.738, 21.009], [7.723, 4.304, 22.54], [7.723, 7.112, 22.48], [4.222, 1.863, 22.486], [7.349, 9.66, 16.377], [2.47, 4.622, 20.721], [4.19, 3.096, 18.43], [6.478, 1.195, 16.567], [9.472, 4.617, 20.717], [5.971, 3.153, 22.113], [9.472, 8.402, 22.111], [6.214, 0.657, 14.152], [0.721, 7.111, 22.484], [4.222, 0.491, 21.014], [2.465, 7.149, 20.526], [3.984, 8.351, 18.283], [0.722, 1.862, 22.485], [0.161, 4.202, 14.983], [0.054, 8.544, 15.97], [2.983, 10.026, 17.564], [2.473, 1.9, 20.531], [2.328, 4.281, 17.084], [9.649, 1.229, 18.277], [2.471, 3.155, 22.114], [0.932, 0.693, 18.918], [2.494, 1.359, 16.9], [0.164, 4.856, 17.061], [5.972, 4.621, 20.721], [5.972, 7.146, 20.528], [5.881, 1.838, 18.422], [1.028, 9.33, 14.257], [0.102, 2.958, 17.876], [6.144, 6.021, 16.936], [7.722, 0.488, 21.012], [0.72, 5.74, 21.01], [7.732, 0.988, 18.896], [3.64, 6.44, 16.27], [7.721, 1.862, 22.482], [0.722, 0.49, 21.013], [4.336, 0.535, 18.823], [7.723, 5.737, 21.01], [9.474, 7.146, 20.528], [5.971, 8.403, 22.11], [2.472, 9.874, 20.722], [2.516, 7.125, 13.958], [0.902, 6.658, 16.445], [8.481, 2.764, 14.665], [9.937, 5.77, 11.108], [2.844, 10.359, 14.054], [9.276, 9.578, 11.545], [5.756, 10.327, 10.166], [6.019, 5.344, 12.936], [8.498, 6.885, 14.415], [8.716, 5.054, 16.792], [0.61, 4.224, 10.066], [9.44, 1.876, 11.763], [2.291, 5.066, 14.7]]}, "structure_after_r2SCAN": {"cell_angstrom": [10.5, 10.5, 28.0], "elements": "Si O Si O O O O O O Si O O O O Si Si O Si O Si O O O O Si O Si Si O O Si O O Si Si Si O O O Si O Si O O O Si Si Si Si O O O O O O O O O O O Si Si O O Si O O Si O O O O Hf O O O O O O O O O O O Hf Hf Hf O Hf O O O O O Hf Hf O O Hf O Hf O O O Hf O O O O Hf Hf O O Hf O O O O Hf Hf O O Hf Hf O O Hf O O Hf O O O Hf Hf O O O Hf O Hf O Hf O O O O O Li Ca Li Li Li O Li Li Ca", "tags": "1110101011001010111000011000011000001001101011011110011011100010000111001111212221121112122211122121222212112221222121112112111221111221122122221111111111111", "positions_angstrom": [[5.291, 8.43, 12.1], [10.292, 0.806, 10.421], [1.286, 8.179, 13.273], [9.895, 1.526, 6.388], [5.866, 3.229, 12.748], [2.95, 8.216, 5.666], [4.19, 9.335, 12.849], [3.954, 6.67, 9.091], [0.659, 2.27, 13.212], [9.939, 3.315, 13.747], [7.539, 0.433, 5.62], [5.524, 9.154, 5.591], [10.314, 7.656, 13.657], [8.316, 4.594, 8.032], [6.722, 0.331, 12.557], [4.426, 3.384, 8.914], [3.381, 1.978, 12.623], [7.044, 5.205, 8.927], [1.676, 2.497, 10.688], [0.412, 2.685, 6.931], [1.203, 8.597, 7.578], [1.874, 0.763, 8.556], [1.94, 2.366, 6.515], [6.444, 6.764, 8.652], [8.633, 5.178, 11.775], [10.326, 4.081, 6.366], [7.068, 9.426, 6.061], [8.041, 10.284, 8.661], [0.317, 2.795, 8.56], [5.247, 7.068, 12.954], [1.952, 2.756, 12.298], [9.375, 7.399, 7.612], [2.1, 6.208, 7.16], [9.219, 7.242, 5.994], [4.06, 9.236, 6.321], [2.875, 1.327, 7.366], [2.094, 4.338, 12.348], [3.12, 4.274, 8.586], [8.546, 5.795, 5.669], [7.436, 5.331, 17.153], [8.673, 8.468, 15.536], [1.636, 7.568, 6.388], [6.734, 9.192, 12.394], [5.764, 4.244, 8.561], [7.642, 5.069, 10.441], [4.846, 2.346, 11.889], [8.265, 1.59, 6.497], [5.103, 7.749, 8.926], [0.601, 6.967, 10.725], [4.475, 3.047, 10.475], [7.595, 10.04, 10.122], [0.289, 7.352, 5.461], [3.415, 0.221, 6.322], [9.353, 3.735, 12.189], [5.211, 8.473, 10.396], [9.588, 9.929, 8.325], [7.889, 5.804, 12.998], [5.622, 0.96, 11.446], [8.217, 0.837, 12.441], [7.849, 1.303, 8.076], [10.303, 8.498, 8.375], [2.657, 5.803, 8.635], [1.49, 6.018, 9.742], [7.112, 9.356, 7.693], [8.732, 4.411, 6.488], [4.313, 8.902, 7.872], [8.168, 8.371, 5.46], [0.865, 1.598, 9.582], [1.436, 7.965, 11.644], [10.255, 8.074, 9.907], [4.19, 2.051, 8.012], [7.878, 3.098, 5.995], [2.276, 2.808, 17.972], [1.425, 8.972, 17.328], [0.932, 5.949, 18.436], [7.542, 6.166, 18.5], [0.796, 4.532, 22.114], [3.422, 9.752, 15.469], [4.298, 4.532, 22.114], [0.797, 9.781, 22.115], [9.549, 2.123, 20.105], [4.271, 6.126, 18.44], [9.604, 10.637, 16.489], [7.798, 9.78, 22.114], [5.847, 7.68, 17.971], [6.578, 2.582, 14.686], [4.499, 4.877, 16.746], [4.299, 9.78, 22.114], [2.434, 7.188, 17.761], [6.048, 10.098, 20.295], [6.046, 2.125, 20.105], [9.549, 10.097, 20.294], [6.836, 3.822, 17.284], [5.922, 8.713, 15.913], [4.335, 8.19, 14.73], [2.547, 8.63, 21.685], [4.294, 7.34, 22.052], [7.298, 8.998, 18.094], [9.549, 3.381, 21.687], [5.112, 3.881, 15.131], [4.298, 5.966, 20.584], [7.8, 4.531, 22.115], [7.8, 7.339, 22.055], [4.299, 2.091, 22.061], [7.518, 9.863, 16.431], [2.548, 4.85, 20.296], [4.278, 3.365, 18.059], [6.497, 1.292, 16.282], [9.549, 4.845, 20.292], [6.048, 3.38, 21.688], [9.549, 8.63, 21.686], [6.077, 0.793, 13.946], [0.798, 7.339, 22.059], [4.299, 0.718, 20.589], [2.542, 7.376, 20.101], [4.004, 8.621, 17.982], [0.799, 2.09, 22.06], [0.218, 4.412, 14.644], [0.086, 8.845, 15.655], [2.969, 10.3, 17.314], [2.55, 2.128, 20.106], [2.385, 4.514, 16.659], [9.734, 1.527, 17.943], [2.548, 3.382, 21.689], [1.044, 0.943, 18.482], [2.624, 1.64, 16.533], [0.211, 5.137, 16.691], [6.049, 4.848, 20.296], [6.049, 7.374, 20.103], [5.938, 2.1, 18.057], [1.146, 9.666, 13.95], [0.168, 3.232, 17.509], [6.189, 6.155, 16.467], [7.799, 0.716, 20.587], [0.798, 5.967, 20.585], [7.8, 1.138, 18.442], [3.667, 6.685, 15.989], [7.798, 2.089, 22.057], [0.8, 0.718, 20.588], [4.407, 0.79, 18.438], [7.8, 5.965, 20.585], [9.551, 7.373, 20.103], [6.048, 8.631, 21.684], [2.549, 10.102, 20.297], [2.558, 7.414, 13.83], [0.892, 6.925, 16.046], [8.602, 2.812, 14.516], [10.031, 5.929, 11.284], [2.994, 10.638, 13.827], [9.308, 9.631, 11.649], [5.738, 10.332, 10.012], [6.058, 5.374, 13.084], [8.697, 6.862, 14.367], [8.783, 5.383, 16.299], [1.011, 4.377, 10.743], [9.111, 1.978, 11.366], [2.327, 5.308, 14.352]]}, "run_times": ["melt and quench of 2 cells with the learned potential PET-MAD, 64 runs (157 atoms): 1,968 to 5,883 s each on 4 vCPUs (AMD EPYC, Intel Xeon).", "r²SCAN relaxation, 127 runs (157 atoms): 94 to 970 s each on 16 vCPUs (AMD EPYC, Intel Xeon).", "HSE06 single point, 4 runs (157 atoms): 369 to 795 s each on 16 vCPUs (AMD EPYC, Intel Xeon)."]}